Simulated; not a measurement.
{"formula": "YCo3B2", "space_group": "P6/mmm", "property": "the elastic constants, and the bulk, shear and Young's moduli, in a hybrid", "method": {"name": "small strains in a hybrid, starting from the crystal as relaxed in HSEsol", "program": "dft", "run_in": "HSEsol", "as_run": ["There are no reliable elastic constants in HSEsol. The different strains' stresses disagree too much to give reliable elastic constants."], "in_general": "The crystal is strained slightly along each independent direction, in the hybrid that relaxed it and its own magnetic order. Each cell's atoms are relaxed on a coarse k-mesh, and r²SCAN's change of stress on a fine one corrects for that, except in a magnetic or correlated insulator, or where a strain nearly closes r²SCAN's gap. The moduli are Hill's means at 0 K. The DFT code relaxes the crystal and each strained cell's atoms, and gives the stresses. Our own scripts combine them and fit the constants.", "caveats": ["Those differ slightly, which adds to the error of any difference between the runs, and can by itself fail a check."]}, "caution": "Some of these results are doubtful; see the notes after them.", "values": {"bulk_modulus_in_GPa": null, "shear_modulus_in_GPa": null, "Young's_modulus_in_GPa": null}, "structure": {"cell": {"a": 5.023, "c": 2.911}, "sites": [["Y", "1a", 0, 0, 0], ["Co", "3g", 0.5, 0, 0.5], ["B", "2c", "1/3", "2/3", 0]], "relaxed_in": "HSEsol", "starting_structure": "a measured one from the Crystallography Open Database"}, "notes_on_the_results": {"notes": ["There are no reliable elastic constants in HSEsol. The different strains' stresses disagree too much to give reliable elastic constants.", "A linear fit to the stresses all the same gives, in GPa, C₁₁ = 326, C₁₂ = 46.8, C₁₃ = 13.1, C₃₃ = 198, C₄₄ = 146 (atoms relaxed under strains of about 2%, x along a and y in the plane of a and b, averaged over magnetic domains). Hill's mean of those gives a bulk modulus of 107 GPa and a shear modulus of 137 GPa. These numbers may be far off, and don't count as results."]}, "run_times": {"this_calculation": ["r²SCAN relaxation in a fixed cell for the elastic constants, 14 runs (12 atoms, 1,680 k-points, spin-polarised): from 3.5 min (5 steps) to 17 min (6 steps) on 16 vCPUs, summing to 1.7 h.", "HSEsol relaxation in a fixed cell for the elastic constants, 7 runs (12 atoms, 48 k-points, spin-polarised): from 7.3 min (5 steps) to 28 min (6 steps) on 16 vCPUs, summing to 2.1 h.", "r²SCAN single point for the elastic constants, 26 runs (12 atoms, spin-polarised): from 19 s (48 k-points) to 46 s (72 k-points) on 4 vCPUs (Intel Xeon), summing to 11 min.", "r²SCAN single point for the elastic constants, 14 runs (12 atoms, 1,680 k-points, spin-polarised): 47 s to 7.0 min each on 16 vCPUs, summing to 28 min.", "HSEsol single point for the elastic constants, 6 runs (12 atoms, 72 k-points, spin-polarised): 8.6 to 20 min each on 16 vCPUs, summing to 72 min.", "Together these used 87 vCPU-hours."]}}